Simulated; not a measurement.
{"formula": "Cu2FeO4", "space_group": "I4_1/amd", "property": "Bader charges", "method": {"name": "r²SCAN+U (U = 3 eV on Cu and 2.5 eV on Fe), with Bader's analysis of the density", "program": "our DFT code", "known_error": "In our tests on over 100 crystals, our DFT code's and VASP's mean charges of an element differed by 0.01 e in the median, and by about 0.3 e at most, in perchlorates, where our DFT code's match a calculation with all the electrons."}, "notes": ["A Bader charge is not an oxidation state: in a salt it's usually smaller, and in an alloy it also counts how the atoms share the space.", "Our own script averages the atoms' charges, and gives any maximum of the density on a bond between two like atoms of a non-metal or metalloid to those atoms.", "Electrons between the atoms, as in an electride, count as an atom's unless the density has a maximum there.", "The remaining notes are on the crystal's structure and ground state.", "r²SCAN+U can choose the wrong magnetic order, or give one to a crystal that really has none."], "caution": "The crystal's structure or ground state is in some doubt; see the notes after the results.", "structure": {"origin_choice": 2, "cell": {"a": 5.53, "c": 10.047}, "sites": [["Cu", "8c", 0, 0, 0], ["Fe", "4b", 0, 0.25, 0.375], ["O", "16h", 0, 0.0185, 0.742]], "relaxed_in": "r²SCAN+U (U = 3 eV on Cu and 2.5 eV on Fe)", "starting_structure": "a calculated one from the Alexandria database"}, "values": {"mean_charges_e": {"Cu": 1.26, "Fe": 1.83, "O": -1.09}, "mean_basin_volumes_Å3": {"Cu": 8.9, "Fe": 9.7, "O": 12.3}}, "ground_state": {"method": "r²SCAN+U", "program": "our DFT code", "energy_above_hull_meV_per_atom": 100, "magnetic_order": "ferrimagnetic"}, "notes_on_the_results": {"notes": ["The remaining notes are on the crystal's structure and ground state.", "The crystal comes out as a metal with its U, which suits insulators: a U favours moments, and an order of charges or orbitals that would open a gap can be missed."]}, "run_times": {"this_property": ["Our DFT code, r²SCAN+U single point with Bader charges (14 atoms, 600 k-points, spin-polarised): 27 s on 16 vCPUs (AMD EPYC)."]}}